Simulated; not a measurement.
{"formula": "Ni2NbGa", "space_group": "Fm-3m", "property": "relaxed structure and ground state", "method": {"name": "BEEF-vdW", "program": "VASP 6.6.1", "in_general": "The crystal is relaxed with density functional theory in VASP, a plane-wave PAW code, using BEEF-vdW, a nonlocal van der Waals functional that was trained on molecules, solids and surfaces, with spin. DFT starts from a learned potential's guess (PET-MAD or PET-OMat) where that lies near the starting structure, and from the starting structure too where the guess goes far. A few collinear magnetic orders are tried wherever a moment survives, and the relaxation keeps the starting symmetry unless such an order lowers it. All this is at 0 K, for perfectly ordered crystals, without zero-point energy, spin–orbit coupling or a Hubbard U. VASP gives the energies, forces and stresses, and our own optimiser moves the atoms and the cell, with the stress corrected for the finite cutoff."}, "values": {"volume_Å3_per_atom": 13.6, "density_g_per_cm3": 8.55, "formation_energy_eV_per_atom": -0.329, "band_gap_eV": 0.0, "magnetic_order": "none"}, "structure": {"cell": {"a": 6.015}, "sites": [["Ni", "8c", 0.25, 0.25, 0.25], ["Nb", "4a", 0, 0, 0], ["Ga", "4b", 0.5, 0.5, 0.5]], "relaxed_in": "BEEF-vdW", "starting_structure": "a calculated one from the Materials Project", "before_relaxation": {"space_group": "Fm-3m", "cell": {"a": 5.947}, "sites": [["Ni", "8c", 0.25, 0.25, 0.25], ["Nb", "4a", 0, 0, 0], ["Ga", "4b", 0.5, 0.5, 0.5]]}}, "notes_on_the_results": {"notes": ["Relaxed Ni₂NbGa: space group Fm-3m, 4 atoms in the primitive cell, 13.60 Å³ per atom, 8.55 g/cm³", "Neighbours: Ni has 4 Ga at 2.60 Å, 4 Nb at 2.60 Å and 6 Ni at 3.01 Å. Nb has 8 Ni at 2.60 Å and 6 Ga at 3.01 Å. Ga has 8 Ni at 2.60 Å and 6 Nb at 3.01 Å.", "Formation energy: −0.329 eV per atom, from ferromagnetic fcc Ni (space group Fm-3m), bcc Nb (space group Im-3m) and α-Ga (space group Cmce).", "Magnetism: no moments. No lower state came from starting with parallel spins.", "Band gap (BEEF-vdW): none, so it is a metal. The density of states at the Fermi level, averaged over about 0.1 eV, is 0.58 per eV per atom."]}, "run_times": {"this_calculation": ["VASP, BEEF-vdW single point, 3 runs (4 atoms, light settings): from 21 s (432 k-points) to 40 s (432 k-points, spin-polarised) on 16 vCPUs (AMD EPYC), summing to 96 s.", "The learned potential PET-OMat, finite-difference Hessian to precondition DFT's relaxation, 2 runs (4 atoms): 11 to 13 s each on 4 vCPUs (AMD EPYC).", "VASP, BEEF-vdW relaxation, 2 runs (4 atoms, 3 steps): 81 s (7×7×7 k-mesh) and 2.1 min (2,000 k-points) on 16 vCPUs (AMD EPYC).", "VASP, BEEF-vdW single point with band energies (4 atoms, 9×9×9 k-mesh, bands at 83 k-points): 90 s on 16 vCPUs (AMD EPYC).", "Together these used 1.8 vCPU-hours."]}}